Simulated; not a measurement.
{"formula": "CsRb2Pb2F7", "space_group": "C2/m", "property": "effective masses", "method": {"name": "r²SCAN without spin–orbit coupling or phonons, as the bare bands' conductivity masses, averaged over each edge's carriers at 300 K", "program": "The DFT code and BoltzTraP2 26.3.1", "known_error": "Without spin–orbit coupling, masses in compounds of Tl, Pb, Bi, Po or At can be far off, and in our tests on two lead chalcogenides were about four times the measured ones or more."}, "notes": ["A carrier's mass is the harmonic mean over directions.", "The distance to the next band is the least at one k-point, among the states within 0.1 eV of the edge.", "Spin–orbit coupling on its heavy atoms can change the masses markedly.", "Coordinates of k are in the reciprocal axes of the conventional cell.", "The remaining notes are on the crystal's structure and ground state.", "Without spin–orbit coupling, the gap in r²SCAN of a halide of Tl or Pb is typically about 10% too narrow.", "With spin–orbit coupling a gap in r²SCAN is usually too narrow, so it needn't be nearer the real one than the gap without."], "caution": "Some of these results are doubtful; see the notes after them.", "values": {"electron_mass_mₑ": 0.77, "electron_masses_by_direction_mₑ": {"along c": 0.58, "along b": 0.88, "normal to the bc plane": 0.93}, "electron_density_of_states_mass_mₑ": 0.77, "effective_density_of_conduction_states_at_300_K_per_cm3": 1.7e+19, "conduction_bottom_at": "Γ", "distance_to_the_next_conduction_band_eV": 1.0, "hole_mass_mₑ": 0.87, "hole_masses_by_direction_mₑ": {"along a": 0.59, "along b": 0.61, "normal to the ab plane": 11}, "hole_density_of_states_mass_mₑ": 1.1, "effective_density_of_valence_states_at_300_K_per_cm3": 3.1e+19, "valence_top_at": "zone-boundary point k = (0, 1, 0)", "distance_to_the_next_valence_band_eV": 0.44}, "structure": {"cell": {"a": 6.64, "b": 6.993, "c": 12.187, "beta": 104.79}, "sites": [["Cs", "2a", 0, 0, 0], ["Rb", "4i", 0.1518, 0, 0.3694], ["Pb", "4i", 0.4172, 0, 0.7935], ["F", "2b", 0, 0.5, 0], ["F", "4i", 0.2577, 0, 0.5959], ["F", "8j", 0.1555, 0.2153, 0.8002]], "relaxed_in": "r²SCAN", "starting_structure": "a calculated one from the Alexandria database"}, "ground_state": {"method": "r²SCAN", "program": "dft", "energy_above_hull_meV_per_atom": 36, "magnetic_order": "none"}, "notes_on_the_results": {"notes": ["With spin–orbit coupling the conduction bottom is at the zone-boundary point k = (0, 1, 0), so the electrons' masses may differ from these."]}, "run_times": {"this_property": ["r²SCAN single point with band energies, 5 runs (12 atoms, 48 k-points): from 5 s (bands at 65 k-points) to 19 s (bands at 320 k-points) on 16 vCPUs (Intel Xeon), summing to 63 s.", "BoltzTraP2, band interpolation and Boltzmann transport (12 atoms, 4 bands, 580 irreducible k-points): 4 s on 4 vCPUs (AMD EPYC).", "Together these used 17 vCPU-minutes."]}}